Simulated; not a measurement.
{"formula": "AgBiO2", "space_group": "P2_1/m", "property": "electronic permittivity and Born charges", "method": {"name": "HSE06 perturbation theory, with the ions held, on the structure from r²SCAN+rVV10", "program": "dft", "known_error": "In our tests of HSE06 on 19 crystals without moments, the electronic permittivity was typically 2% from the measured one, and at worst 35% too low."}, "notes": ["The indices and the reflectance, at normal incidence, hold well below the gap and above the vibrations, and the polarisability is by Clausius and Mossotti's relation. A single permittivity is a mean over directions, and the single index and the reflectance follow from the mean electronic permittivity. The principal indices are listed lowest first, and the birefringence is their spread.", "Tensors have x along a and y in the plane of a and b, and a Born tensor is that of the atom at its site's listed position, with a row for each direction of the field. An element's sites are numbered in the structure's order.", "The structure's stability wasn't tested in HSE06.", "The values leave out spin–orbit coupling.", "The remaining notes are on the crystal's structure and ground state.", "r²SCAN+rVV10 puts Cu's and Ag's filled d levels too high, so such a compound's gap is typically 0.8 to 1.5 eV too narrow, and can close.", "With spin–orbit coupling a gap in r²SCAN+rVV10 is usually too narrow, so it needn't be nearer the real one than the gap without."], "caution": "Some of these results are doubtful; see the notes after them.", "structure": {"cell": {"a": 5.816, "b": 3.49, "c": 6.735, "beta": 101.22}, "sites": [["Ag", "2e", 0.1952, 0.25, 0.092], ["Bi", "2e", 0.7326, 0.25, 0.3838], ["O", "2e", 0.0933, 0.25, 0.3735], ["O", "2e", 0.3113, 0.25, 0.8201]], "relaxed_in": "r²SCAN+rVV10", "starting_structure": "a calculated one from the Alexandria database"}, "values": {"electronic_permittivity": 5.68, "refractive_index": 2.38, "principal_refractive_indices": [2.298, 2.363, 2.486], "birefringence": 0.188, "reflectance_below_the_gap": 0.167, "electronic_polarisability_Å3_per_formula_unit": 9.75, "electronic_permittivity_tensor": [[5.57, 0, 0.06], [0, 6.18, 0], [0.06, 0, 5.3]], "born_charges_e": [{"site": "Ag", "mean": 1.03, "tensor": [[0.95, 0, -0.6], [0, 0.52, 0], [-0.63, 0, 1.61]]}, {"site": "Bi", "mean": 4.02, "tensor": [[3.37, 0, 0.66], [0, 5.53, 0], [0.84, 0, 3.18]]}, {"site": "O1", "mean": -2.52, "tensor": [[-2.84, 0, -0.31], [0, -2.41, 0], [-0.38, 0, -2.3]]}, {"site": "O2", "mean": -2.54, "tensor": [[-1.48, 0, 0.25], [0, -3.63, 0], [0.17, 0, -2.49]]}]}, "ground_state": {"method": "r²SCAN+rVV10", "program": "dft", "energy_above_hull_meV_per_atom": 48, "magnetic_order": "none"}, "notes_on_the_results": {"notes": ["Those differ slightly, which adds to the error of any difference between the runs, and can by itself fail a check.", "The field's k-mesh was a little too coarse. So HSE06's response is corrected by two thirds of the change that r²SCAN shows from that mesh to a converged one, since HSE06's electronic permittivity changed by about that share in our tests. Uncorrected, the mean electronic permittivity is 5.55.", "Light that passes straight through the layers has indices of 2.298 and 2.486, which differ by 0.188.", "The remaining notes are on the crystal's structure and ground state.", "Another structure of this formula, one from the Materials Project in space group P2_1/m too but with its atoms arranged differently, lies 22 meV per atom below the crystal."]}, "run_times": {"this_property": ["HSE06 single point (8 atoms, 32 k-points): 11 s on 16 vCPUs (Intel Xeon).", "HSE06 DFPT permittivity and Born charges with their ground state (8 atoms, 32 k-points): 4.3 min on 16 vCPUs (Intel Xeon).", "r²SCAN DFPT permittivity and Born charges with their ground state (8 atoms, 32 k-points): 90 s on 4 vCPUs (Intel Xeon).", "r²SCAN DFPT permittivity and Born charges with their ground state (8 atoms, 100 k-points, further k-points of its own for the field's response): 17 s on 16 vCPUs (Intel Xeon).", "Together these used 83 vCPU-minutes."]}}